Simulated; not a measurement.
{"formula": "LaYCu2O2Se2", "space_group": "P4mm", "property": "Pockels effect", "method": {"name": "r²SCAN perturbation theory for χ⁽²⁾, the Raman tensors, the Born charges and the vibrations at Γ, in a clamped cell at 0 K and at low optical frequency", "program": "The DFT code, with our own scripts for combining those by Veithen, Gonze and Ghosez's formula", "known_error": "In our tests on ten bulk crystals with gaps over 1.5 eV in r²SCAN, a main entry was typically 16% from the measured one and 0.6 to 1.3 times it, but three or four times off against films of AlN and GaN, and other entries were rougher."}, "notes": ["r is in Voigt's notation, with x, y and z along a, b and c. Symmetry gives the entries that aren't listed, and all change sign in the inverted crystal.", "Each largest value is over all polarisations of the light and directions of the field. The field's sense, which isn't given, is the one that makes r positive, and its parts' signs follow that.", "A field E changes the refractive index n by −n³rE/2.", "Copper's filled 3d levels lie too high in r²SCAN, which often makes the gap far too narrow, so the electrons' response may be several times too large.", "The remaining notes are on the crystal's structure and ground state.", "r²SCAN binds monovalent Cu in oxides too weakly against divalent Cu and the metal, by about 0.1 eV for each Cu atom in our test against measurement. So it makes Cu₂O unstable against CuO and Cu, though the real one is stable.", "r²SCAN puts Cu's and Ag's filled d levels too high, so such a compound's gap is typically 0.6 to 1.1 eV too narrow, and can close."], "structure": {"cell": {"a": 3.966, "c": 8.777}, "sites": [["La", "1a", 0, 0, 0], ["Y", "1b", 0.5, 0.5, 0.2681], ["Cu", "2c", 0.5, 0, 0.6329], ["O", "2c", 0.5, 0, 0.1476], ["Se", "1a", 0, 0, 0.461], ["Se", "1b", 0.5, 0.5, 0.8084]], "relaxed_in": "r²SCAN", "starting_structure": "a calculated one from the Open Quantum Materials Database"}, "values": {"largest_r_pm_per_V": 1.0, "largest_n3r_pm_per_V": 19.8, "largest_n3r_over_the_permittivity_along_the_field_pm_per_V": 1.28, "of_the_largest_r": {"light_polarised": "along c", "field": "along c", "electrons_part_pm_per_V": -0.06, "ions_part_pm_per_V": 1.06, "clamped_permittivity_along_the_field": 15.4, "vibrations_that_give_most": [{"frequency_cm-1": 149, "part_pm_per_V": 0.76, "kinetic_energy": "56% on Se and 40% on Cu"}, {"frequency_cm-1": 94, "part_pm_per_V": 0.58, "kinetic_energy": "36% on Cu, 28% on La, 19% on Y and 14% on Se"}, {"frequency_cm-1": 460, "part_pm_per_V": -0.3, "kinetic_energy": "90% on O"}]}, "of_the_largest_n3r": {"light_polarised": "at θ = 90° from z, at any φ", "field": "along c", "refractive_index": 2.74, "r_pm_per_V": 0.96, "electrons_part_pm_per_V": 0.31, "ions_part_pm_per_V": 0.65, "vibrations_that_give_most": [{"frequency_cm-1": 460, "part_pm_per_V": 0.33, "kinetic_energy": "90% on O"}, {"frequency_cm-1": 94, "part_pm_per_V": 0.32, "kinetic_energy": "36% on Cu, 28% on La, 19% on Y and 14% on Se"}]}, "r_pm_per_V": {"r33": -1.0, "r13": 0.96, "r51": -0.56}, "electrons_parts_pm_per_V": {"r33": 0.06, "r13": 0.31, "r51": 0.37}, "ions_parts_pm_per_V": {"r33": -1.06, "r13": 0.65, "r51": -0.93}, "refractive_indices_for_light_polarised": {"across c": 2.74, "along c": 2.525}}, "ground_state": {"method": "r²SCAN", "program": "dft", "energy_above_hull_meV_per_atom": 19, "magnetic_order": "none"}, "notes_on_the_results": {"notes": ["The electrons' response keeps r²SCAN's own gap, which is about 1.7 eV on its k-mesh, though a mesh can miss the band edges. The cell is clamped, as above its acoustic resonances, so the part that a piezoelectric strain adds is left out.", "The ratio of n³r to the clamped permittivity along the field is largest for about the same light and field as n³r. That permittivity is 15.4."]}, "run_times": {"this_property": ["r²SCAN DFPT Raman tensors and χ⁽²⁾ with their ground state (8 atoms, 108 k-points, 405-point k-mesh for the density and further k-points of its own for the field's response): 3.5 min on 16 vCPUs (Intel Xeon).", "r²SCAN DFPT Γ-point phonons, permittivity and Born charges with their ground state (8 atoms, 100 k-points, 324-point k-mesh for the density and further k-points of its own for the field's response): 77 s on 16 vCPUs (Intel Xeon).", "Together these used 76 vCPU-minutes."]}}